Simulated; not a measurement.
{"formula": "C15H12F2O2", "space_group": "P-1", "property": "band gap under pressure", "method": {"name": "r²SCAN+rVV10, from cells of slightly less and more volume with the shape and atoms relaxed, at 0 K", "program": "dft", "known_error": "In our tests of r²SCAN on nine mostly stiff crystals without moments, the gap's dE/d ln V was on average 1.0 eV from the measured one and its dE/dP 7 meV per GPa, though a soft crystal's error per GPa can be many times that."}, "notes": ["Its molecules, chains or layers are only weakly bound to one another, so the modulus, and any slope per GPa, is rough.", "The remaining notes are on the crystal's structure and ground state.", "In a crystal of molecules, the gap in r²SCAN+rVV10 was typically 35 to 45% narrower than by G₀W₀ in our tests."], "caution": "Some of these results are doubtful; see the notes after them.", "structure": {"cell": {"a": 6.957, "b": 7.848, "c": 11.329, "alpha": 89.79, "beta": 105.09, "gamma": 97.78}, "sites": [["C", "2i", 0.0973, 0.1284, 0.3072], ["C", "2i", 0.0868, 0.7473, 0.5297], ["C", "2i", 0.1095, 0.2199, 0.5142], ["C", "2i", 0.0988, 0.8345, 0.7333], ["C", "2i", 0.1547, 0.3358, 0.8578], ["C", "2i", 0.1965, 0.1578, 0.4296], ["C", "2i", 0.1934, 0.7729, 0.651], ["C", "2i", 0.2027, 0.8528, 0.8669], ["C", "2i", 0.2331, 0.3305, 0.9939], ["C", "2i", 0.2844, 0.6606, 0.0308], ["C", "2i", 0.2927, 0.4909, 0.0723], ["C", "2i", 0.3409, 0.8001, 0.1152], ["C", "2i", 0.3588, 0.4694, 0.1985], ["C", "2i", 0.405, 0.7726, 0.2394], ["C", "2i", 0.4147, 0.6064, 0.2821], ["H", "2i", 0.0243, 0.4044, 0.8324], ["H", "2i", 0.1153, 0.2045, 0.8201], ["H", "2i", 0.1152, 0.9165, 0.9161], ["H", "2i", 0.1726, 0.0823, 0.2437], ["H", "2i", 0.1893, 0.2412, 0.6097], ["H", "2i", 0.2685, 0.407, 0.819], ["H", "2i", 0.3457, 0.7431, 0.6805], ["H", "2i", 0.3535, 0.9259, 0.8844], ["H", "2i", 0.3305, 0.9297, 0.084], ["H", "2i", 0.362, 0.3386, 0.2283], ["H", "2i", 0.4466, 0.8817, 0.3039], ["H", "2i", 0.4625, 0.5849, 0.3791], ["O", "2i", 0.2196, 0.681, 0.9095], ["O", "2i", 0.2486, 0.1912, 0.0429], ["F", "2i", 0.176, 0.6873, 0.4496], ["F", "2i", 0.3885, 0.127, 0.4677]], "relaxed_in": "r²SCAN+rVV10", "starting_structure": "a measured one from the Crystallography Open Database"}, "values": {"gap_slope_with_pressure_meV_per_GPa": -70.3, "gap_slope_with_log_volume_eV": 0.85, "least_direct_gap_slope_with_log_volume_eV": 1.0, "hydrostatic_bulk_modulus_GPa": 12.1}, "ground_state": {"method": "r²SCAN+rVV10", "program": "dft", "energy_above_hull_meV_per_atom": 246, "band_gap_eV": 3.23, "magnetic_order": "none"}, "notes_on_the_results": {"notes": ["With 2% less and more volume (steps of 0.02 in ln V), and the shape and atoms relaxed, the pressure changes by +0.26 and −0.22 GPa, which is a bulk modulus of 12.1 GPa. Each 1% of volume changes a by 0.48%, b by 0.26% and c by 0.27%, and the angles too.", "The r²SCAN+rVV10 gap changes by −21 meV when squeezed and by +13 meV when stretched, so dE/d ln V is 0.85 eV and dE/dP is −70.3 meV per GPa. The two sides differ, so that slope is rough.", "The least direct gap changes by −21 meV when squeezed and by +19 meV when stretched, so its dE/d ln V is 1.00 eV and its dE/dP is −82.8 meV per GPa.", "A slope of under 1 eV in the volume is within the method's error, so even its sign is unsure.", "The remaining notes are on the crystal's structure and ground state.", "Its volume ends 8% smaller than in the measured structure from which it began. The calculation leaves out thermal and zero-point expansion."]}, "run_times": {"this_property": ["r²SCAN+rVV10 relaxation in a fixed cell, 11 runs (62 atoms, 72 k-points): from 44 s (1 step) to 4.2 min (10 steps) on 16 vCPUs (Intel Xeon), summing to 27 min.", "r²SCAN+rVV10 single point with band energies, 3 runs (62 atoms, 18 k-points): from 27 s (bands at 82 k-points) to 2.5 min (bands at 81 k-points) on 16 vCPUs (Intel Xeon), summing to 3.5 min.", "Together these used 8.2 vCPU-hours."]}}